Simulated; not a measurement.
{"formula": "Ac4AuI5", "space_group": "C2/m", "property": "electric field gradients and quadrupole couplings", "method": {"name": "r²SCAN+rVV10", "program": "dft", "known_error": "These runs use's own PAW data, which differ from the ground state's."}, "notes": ["The gradients are for atoms at rest. Vzz is the tensor's principal value of largest size. A coupling is the size of eQVzz/h, for the isotope's tabulated quadrupole moment Q (Stone, IAEA, INDC(NDS)-0833, 2021). A site's number counts its element's sites in the structure's order.", "Spin–orbit coupling is left out, which can move the gradients at and beside Au and I. In our tests it moved some heavy elements' by next to nothing, and Bi's in Bi₂Se₃ by over half.", "We haven't compared a gradient at Ac1 and Ac2 with measurement, so the known error doesn't cover it."], "caution": "Some of these results are doubtful; see the notes after them.", "structure": {"cell": {"a": 20.472, "b": 4.472, "c": 9.542, "beta": 104.07}, "sites": [["Au", "2a", 0, 0, 0], ["Ac", "4i", 0.1562, 0, 0.0774], ["Ac", "4i", 0.496, 0, 0.7783], ["I", "2c", 0, 0, 0.5], ["I", "4i", 0.3297, 0, 0.1907], ["I", "4i", 0.3251, 0, 0.6471]], "relaxed_in": "r²SCAN+rVV10", "starting_structure": "a calculated one from the Alexandria database"}, "values": {"sites": {"Au": {"Vzz_1e21_V_per_m2": 20.1, "asymmetry": 0.86, "Vzz_axis": "along b", "isotope": "197Au", "quadrupole_coupling_size_MHz": 266, "highest_NQR_line_MHz": 148}, "Ac1": {"Vzz_1e21_V_per_m2": -17.0, "asymmetry": 0.52}, "Ac2": {"Vzz_1e21_V_per_m2": 13.6, "asymmetry": 0.13}, "I1": {"Vzz_1e21_V_per_m2": -14.3, "asymmetry": 0.01, "isotope": "127I", "quadrupole_coupling_size_MHz": 237, "highest_NQR_line_MHz": 71.2}, "I2": {"Vzz_1e21_V_per_m2": 5.3, "asymmetry": 0.61, "isotope": "127I", "quadrupole_coupling_size_MHz": 88.1, "highest_NQR_line_MHz": 24.9}, "I3": {"Vzz_1e21_V_per_m2": 3.51, "asymmetry": 0.39, "isotope": "127I", "quadrupole_coupling_size_MHz": 58.4, "highest_NQR_line_MHz": 17.0}}}, "ground_state": {"method": "r²SCAN+rVV10", "program": "dft", "energy_above_hull_meV_per_atom": 24, "magnetic_order": "none"}, "notes_on_the_results": {"notes": ["By Löwdin's projections in the DFT code, Au's d orbitals hold 9.38 electrons, and dxy + dx²−y² − (dxz + dyz)/2 − dz² is −0.01, with z along the axis of Vzz. These counts move charge from anions to cations, so they compare only between sites with like neighbours, and to about 0.03 electron. A positive imbalance makes Vzz more positive, but uneven p orbitals, which aren't counted, often outweigh it.", "The gradient at Au is less sure than the known error says. Those of linear gold(I) were 11 to 38% too small, and those of square-planar gold(III) up to 1.9 mm/s off, most of all where the measured one is near zero.", "At Ac1, Ac2, I1, I2 and I3, a coarser mesh of k-points may change the gradient by up to a quarter, or by 0.04 × 10²¹ V/m² where it is small.", "Where the asymmetry is near 1, Vzz's sign and axis say little."]}, "run_times": {"this_property": ["r²SCAN+rVV10 single point with electric field gradients (10 atoms, 972 k-points): 53 s on 16 vCPUs (Intel Xeon).", "r²SCAN+rVV10 single point with electric field gradients on a coarser k-mesh as a check (10 atoms, 525 k-points): 65 s on 16 vCPUs (Intel Xeon).", "r²SCAN+rVV10 single point (10 atoms, 240 k-points): 52 s on 16 vCPUs (Intel Xeon).", "Together these used 45 vCPU-minutes."]}}